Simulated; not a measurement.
{"formula": "Sc4AuPSe2", "space_group": "P2/m", "property": "electric field gradients and quadrupole couplings", "method": {"name": "r²SCAN", "program": "dft", "known_error": "These runs use's own PAW data, which differ from the ground state's."}, "notes": ["The gradients are for atoms at rest. Vzz is the tensor's principal value of largest size. A coupling is the size of eQVzz/h, for the isotope's tabulated quadrupole moment Q (Stone, IAEA, INDC(NDS)-0833, 2021). A site's number counts its element's sites in the structure's order.", "Spin–orbit coupling is left out, which can move the gradients at and beside Au. In our tests it moved some heavy elements' by next to nothing, and Bi's in Bi₂Se₃ by over half."], "caution": "Some of these results are doubtful; see the notes after them.", "values": {"sites": {"Sc1": {"Vzz_1e21_V_per_m2": -0.52, "asymmetry": 0.49, "isotope": "45Sc", "quadrupole_coupling_size_MHz": 2.76, "highest_NQR_line_MHz": 0.578}, "Sc2": {"Vzz_1e21_V_per_m2": -0.24, "asymmetry": 0.63, "isotope": "45Sc", "quadrupole_coupling_size_MHz": 1.29, "highest_NQR_line_MHz": 0.264}, "Au": {"Vzz_1e21_V_per_m2": -14.5, "asymmetry": 0.96, "Vzz_axis": "at 70° to its shortest bond (to Sc)", "isotope": "197Au", "quadrupole_coupling_size_MHz": 192, "highest_NQR_line_MHz": 110}, "P": {"Vzz_1e21_V_per_m2": 0.37, "asymmetry": 0.23}, "Se1": {"Vzz_1e21_V_per_m2": 2.27, "asymmetry": 0.31}, "Se2": {"Vzz_1e21_V_per_m2": -0.98, "asymmetry": 0.71}}}, "structure": {"cell": {"a": 6.706, "b": 3.794, "c": 6.748, "beta": 108.43}, "sites": [["Sc", "2m", 0.2342, 0, 0.7347], ["Sc", "2n", 0.2442, 0.5, 0.259], ["Au", "1a", 0, 0, 0], ["P", "1f", 0, 0.5, 0.5], ["Se", "1e", 0.5, 0.5, 0], ["Se", "1g", 0.5, 0, 0.5]], "relaxed_in": "r²SCAN", "starting_structure": "a calculated one from the Alexandria database"}, "ground_state": {"method": "r²SCAN", "program": "dft", "energy_above_hull_meV_per_atom": 95, "magnetic_order": "none"}, "notes_on_the_results": {"notes": ["By Löwdin's projections in the DFT code, Au's d orbitals hold 9.59 electrons, and dxy + dx²−y² − (dxz + dyz)/2 − dz² is +0.02, with z along the axis of Vzz. These counts move charge from anions to cations, so they compare only between sites with like neighbours, and to about 0.03 electron. A positive imbalance makes Vzz more positive, but uneven p orbitals, which aren't counted, often outweigh it.", "The gradient at Au is less sure than the known error says. Those of linear gold(I) were 11 to 38% too small, and those of square-planar gold(III) up to 1.9 mm/s off, most of all where the measured one is near zero.", "At Sc1, Sc2, P, Se1 and Se2, a coarser mesh of k-points may change the gradient by up to a quarter, or by 0.04 × 10²¹ V/m² where it is small.", "Where the asymmetry is near 1, Vzz's sign and axis say little."]}, "run_times": {"this_property": ["r²SCAN single point with electric field gradients (8 atoms, 2,376 k-points): 75 s on 16 vCPUs (Intel Xeon).", "r²SCAN single point with electric field gradients on a coarser k-mesh as a check (8 atoms, 1,152 k-points): 2.6 min on 4 vCPUs (Intel Xeon).", "r²SCAN single point (8 atoms, 560 k-points): 21 s on 16 vCPUs (Intel Xeon).", "Together these used 36 vCPU-minutes."]}}